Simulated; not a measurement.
{"material": "amorphous Si₅₇Mg₄₃ oxide", "family": "silicate glasses and oxynitrides", "design": {"base": "Si", "second": "Mg", "second_percent": 43, "third": null, "third_percent": 0, "fourth": null, "fourth_percent": 0, "nitrogen": 0}, "nominal_atomic_percent": {"Mg": 16.73, "O": 61.09, "Si": 22.18}, "method": "One cell of this glass, which learned potentials quenched from the melt and DFT then relaxed. One cell's values scatter about the glass's. Springs kept the hot anions from pairing. So fast a quench leaves more disorder than a real glass has, and the composition may really crystallise or unmix. VASP then calculated the cells in r²SCAN+rVV10 at one k-point, without spin. A learned potential proposes how the ions follow a strain or a field, and directions in which it slides are pinned. That can leave one cell's modulus a fifth too high. The moduli are Voigt's averages, an upper bound. Neighbours are counted within 1.32 times the cation's usual distance to its three nearest anions, and their means are over the cations. The mean bond length averages each kind of bond's median. The formation energy is from the elements' crystals and molecules, with no correction. The electrons' responses are plain r²SCAN's. The spectrum is of independent electrons on a finer mesh, with the empty bands raised by HSE06's shift. Tauc's line is fitted where α is 30,000 to 200,000 per cm, and no gap is given where it ends well below the cells' lowest transitions. The index is at 633 nm, from ε∞ in a finite field, with that spectrum's dispersion.", "check_against_measurements": {"summary": "Against measurements on dense films and bulk glasses of oxides and oxynitrides, this method's mean error, and its root-mean-square error in a change, were: density 1% low and 5% (45 cases); Young's modulus 18% low and 21% (29 cases); index 1% high and 3% (34 cases); dielectric constant κ 3% low and 37% (76 cases); Tauc gap 13% low and 23% (31 cases, and 1 with no value). Over amorphous materials of all sorts, they were 1% high and 2% for 50 bond lengths, and 1% high and 13% for 53 coordination numbers. No formation energy or thermal conductivity was compared.", "properties": {"density": {"bar": "met", "least_change_taken_as_resolved": "12%"}, "Young's modulus": {"bar": "missed, with an error in a change of 21% (23% among films), against a bar of 11% and 64% for predicting no change", "least_change_taken_as_resolved": "26%"}, "refractive index": {"bar": "missed, with an error in a change of 4.1% among films, against a bar of 3.5% and 19% for predicting no change", "least_change_taken_as_resolved": "7%"}, "dielectric constant κ": {"bar": "missed, with an error in a change of 37% (45% among films), against a bar of 15% and 90% for predicting no change", "least_change_taken_as_resolved": "57%"}, "Tauc gap": {"bar": "missed, with an error in a change of 23%, against a bar of 9% and 39% for predicting no change", "least_change_taken_as_resolved": "26%"}, "mean bond length": {"bar": "missed, with an error in a change of 2.7% among films, against a bar of 2% and 22% for predicting no change", "least_change_taken_as_resolved": "4%"}, "mean coordination number": {"bar": "missed, with an error in a change of 13% (15% among films), against a bar of 10% and 69% for predicting no change", "least_change_taken_as_resolved": "17%"}}}, "atoms_in_the_cell": {"Mg": 17, "O": 61, "Si": 22}, "density_g_per_cm3": 2.712, "youngs_modulus_gpa": 87.572, "mean_coordination": 4.333, "mean_bond_length_angstrom": 1.815, "formation_energy_ev_per_atom": -2.979, "static_dielectric_constant": 6.901, "refractive_index": 1.577, "tauc_gap_ev": 5.861, "bulk_modulus_gpa": 62.787, "shear_modulus_gpa": 34.544, "electronic_dielectric_constant": 2.454, "hse06_gap_between_levels_at_gamma_ev": 5.492, "failures": [], "structure_from_the_learned_potential": {"cubic_cell_side_angstrom": 10.751, "positions_angstrom": {"Mg": [[10.381, 5.939, 9.094], [7.742, 10.212, 9.682], [1.363, 2.033, 7.667], [9.024, 7.977, 0.38], [10.19, 3.941, 3.912], [0.264, 6.345, 6.199], [8.157, 0.01, 3.416], [10.607, 0.997, 5.052], [5.815, 1.268, 5.313], [5.098, 9.575, 7.3], [0.715, 6.482, 2.101], [7.033, 4.766, 5.309], [3.181, 7.238, 7.51], [4.249, 0.024, 2.763], [3.467, 2.423, 0.147], [0.48, 2.967, 10.574], [5.456, 7.794, 3.27]], "O": [[1.786, 1.151, 5.854], [5.787, 3.195, 5.44], [5.576, 5.104, 6.967], [5.474, 3.734, 2.789], [7.703, 9.132, 6.444], [9.287, 3.344, 0.604], [9.434, 7.599, 4.818], [2.739, 7.274, 1.055], [8.275, 0.519, 7.928], [7.207, 8.463, 0.201], [2.144, 3.197, 9.389], [8.432, 3.151, 7.88], [7.395, 6.674, 6.158], [3.332, 9.092, 8.025], [10.052, 9.994, 3.883], [5.026, 7.663, 6.803], [4.706, 7.717, 10.304], [4.415, 1.614, 1.676], [2.994, 9.75, 10.59], [10.247, 4.984, 7.404], [0.109, 2.163, 3.448], [6.163, 9.429, 8.895], [2.081, 9.484, 5.208], [2.234, 0.518, 3.276], [3.833, 2.95, 7.237], [3.562, 4.722, 5.268], [7.462, 5.075, 1.538], [6.627, 6.813, 8.775], [6.869, 2.521, 1.15], [2.031, 7.058, 5.991], [4.236, 0.172, 4.779], [9.374, 9.111, 9.499], [8.795, 0.805, 1.763], [4.592, 9.101, 1.855], [0.033, 7.518, 7.971], [6.319, 1.109, 3.354], [9.209, 6.055, 10.675], [3.729, 7.729, 4.027], [10.527, 2.481, 6.444], [9.97, 7.945, 2.072], [10.503, 1.908, 9.052], [2.551, 3.041, 3.575], [1.027, 7.748, 3.692], [0.996, 9.899, 8.935], [8.441, 0.672, 5.322], [10.136, 9.907, 6.925], [8.829, 4.119, 5.332], [4.898, 2.139, 9.598], [3.384, 4.711, 0.321], [0.924, 4.903, 4.728], [2.508, 5.445, 2.752], [5.3, 0.777, 7.2], [5.012, 6.131, 1.85], [0.868, 5.109, 10.413], [2.787, 5.772, 8.618], [10.044, 5.1, 2.318], [8.16, 1.412, 10.059], [1.65, 2.193, 1.195], [6.499, 5.932, 3.842], [2.924, 0.839, 8.533], [7.119, 8.672, 3.992]], "Si": [[8.328, 1.972, 0.835], [5.773, 2.206, 2.273], [3.776, 8.54, 0.596], [2.352, 7.971, 4.72], [2.582, 10.053, 9.021], [8.949, 1.833, 8.676], [4.616, 3.952, 6.238], [3.459, 5.848, 1.481], [4.389, 1.683, 8.192], [9.013, 4.951, 1.081], [6.182, 5.15, 2.5], [6.199, 8.075, 9.767], [9.529, 3.695, 6.749], [6.125, 6.619, 7.247], [10.274, 8.458, 3.581], [10.502, 9.058, 8.334], [2.63, 0.208, 4.908], [1.577, 1.976, 2.787], [2.38, 4.524, 4.176], [7.87, 7.993, 5.246], [2.322, 4.778, 9.73], [8.636, 10.453, 6.577]]}}, "structure_relaxed_by_dft": {"cubic_cell_side_angstrom": 10.712, "positions_angstrom": {"Mg": [[10.37, 5.923, 9.042], [7.676, 10.198, 9.655], [1.356, 2.022, 7.664], [8.993, 7.974, 0.354], [10.167, 3.922, 3.868], [0.275, 6.296, 6.161], [8.095, 10.708, 3.376], [10.613, 0.936, 5.052], [5.929, 1.234, 5.315], [5.092, 9.529, 7.243], [0.731, 6.499, 2.049], [7.024, 4.736, 5.297], [3.182, 7.198, 7.463], [4.296, 0.031, 2.792], [3.43, 2.367, 0.129], [0.471, 2.956, 10.554], [5.445, 7.783, 3.239]], "O": [[1.826, 1.173, 5.862], [5.799, 3.163, 5.424], [5.579, 5.056, 6.972], [5.442, 3.743, 2.794], [7.629, 9.072, 6.434], [9.252, 3.345, 0.601], [9.4, 7.568, 4.795], [2.706, 7.254, 1.061], [8.214, 0.523, 7.9], [7.165, 8.442, 0.233], [2.125, 3.176, 9.365], [8.37, 3.165, 7.842], [7.399, 6.62, 6.156], [3.326, 9.051, 7.976], [9.979, 9.979, 3.901], [5.028, 7.61, 6.775], [4.668, 7.675, 10.269], [4.374, 1.612, 1.666], [2.932, 9.701, 10.538], [10.265, 4.916, 7.378], [0.118, 2.128, 3.46], [6.119, 9.388, 8.869], [2.066, 9.459, 5.231], [2.263, 0.505, 3.295], [3.831, 2.933, 7.223], [3.582, 4.705, 5.248], [7.453, 5.084, 1.554], [6.625, 6.776, 8.772], [6.84, 2.551, 1.157], [2.035, 7.015, 5.95], [4.279, 0.139, 4.81], [9.312, 9.102, 9.423], [8.748, 0.789, 1.73], [4.58, 9.089, 1.833], [0.002, 7.498, 7.89], [6.274, 1.092, 3.309], [9.184, 6.052, 10.613], [3.721, 7.738, 3.992], [10.431, 2.374, 6.443], [9.922, 7.946, 2.051], [10.438, 1.916, 9.039], [2.557, 3.026, 3.562], [1.026, 7.751, 3.661], [0.973, 9.889, 8.825], [8.212, 0.668, 5.291], [10.049, 9.9, 6.836], [8.822, 4.095, 5.295], [4.901, 2.131, 9.585], [3.389, 4.699, 0.321], [0.923, 4.866, 4.727], [2.503, 5.434, 2.755], [5.315, 0.768, 7.189], [5.003, 6.137, 1.847], [0.875, 5.104, 10.407], [2.76, 5.748, 8.574], [10.042, 5.101, 2.297], [8.085, 1.434, 10.012], [1.638, 2.158, 1.194], [6.485, 5.93, 3.851], [2.927, 0.842, 8.517], [7.097, 8.642, 3.968]], "Si": [[8.284, 1.98, 0.824], [5.728, 2.22, 2.258], [3.742, 8.518, 0.594], [2.345, 7.958, 4.698], [2.561, 10.013, 8.961], [8.886, 1.841, 8.635], [4.623, 3.919, 6.22], [3.452, 5.832, 1.484], [4.4, 1.672, 8.172], [8.993, 4.957, 1.072], [6.165, 5.152, 2.503], [6.167, 8.038, 9.749], [9.5, 3.654, 6.716], [6.125, 6.57, 7.242], [10.225, 8.443, 3.567], [10.431, 9.044, 8.245], [2.67, 0.206, 4.932], [1.588, 1.948, 2.79], [2.386, 4.508, 4.171], [7.834, 7.941, 5.228], [2.321, 4.758, 9.703], [8.523, 10.422, 6.539]]}}, "run_times": ["melt and quench on the learned potential PET-MAD-S 1.6, 6 runs (98 to 100 atoms): 5,175 to 6,901 s each on 4 vCPUs (AMD EPYC).", "r²SCAN+rVV10 relaxation in VASP, 6 runs (98 to 100 atoms): 202 to 450 s each on 16 vCPUs (AMD EPYC, Intel Xeon).", "r²SCAN response to a field in VASP, 4 runs (98 to 100 atoms): 485 to 956 s each on 16 vCPUs (AMD EPYC, Intel Xeon).", "r²SCAN+rVV10 force constants in VASP, 4 runs (98 to 100 atoms): 389 to 696 s each on 16 vCPUs (AMD EPYC, Intel Xeon).", "r²SCAN+rVV10 elastic constants in VASP, 6 runs (98 to 100 atoms): 620 to 984 s each on 16 vCPUs (AMD EPYC, Intel Xeon).", "HSE06 levels in VASP, 4 runs (98 to 100 atoms): 87 to 128 s each on 16 vCPUs (AMD EPYC, Intel Xeon).", "r²SCAN optical spectrum in VASP, 4 runs (98 to 100 atoms): 309 to 447 s each on 16 vCPUs (AMD EPYC, Intel Xeon)."]}